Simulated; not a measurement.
{"formula": "PtS2", "space_group": "P-3m1", "property": "a calculation that gave no result", "of": "relaxed structure and ground state", "method": {"name": "AM05", "program": "VASP 6.6.1", "in_general": "The crystal is relaxed with density functional theory in VASP, a plane-wave PAW code, using AM05, a GGA functional, with spin. DFT starts from a learned potential's guess (PET-MAD or PET-OMat) where that lies near the starting structure, and from the starting structure too where the guess goes far. A few collinear magnetic orders are tried wherever a moment survives, and the relaxation keeps the starting symmetry unless such an order lowers it. All this is at 0 K, for perfectly ordered crystals, without zero-point energy, spin–orbit coupling, a Hubbard U or long-range dispersion forces. VASP gives the energies, forces and stresses, and our own optimiser moves the atoms and the cell, with the stress corrected for the finite cutoff."}, "notes": ["Its times may leave out other runs that it had begun."], "structure": {"relaxed_in": null, "starting_structure": "a measured one from the Crystallography Open Database", "before_relaxation": {"space_group": "P-3m1", "cell": {"a": 3.537, "c": 5.019}, "sites": [["Pt", "1a", 0, 0, 0], ["S", "2d", "1/3", "2/3", 0.25]]}}, "notes_on_the_results": {"notes": ["The electrons did not reach self-consistency."]}, "run_times": {"this_calculation": ["VASP, AM05 single point (3 atoms, 100 k-points, spin-polarised, light settings): 11 s on 16 vCPUs (AMD EPYC).", "The learned potential PET-OMat, finite-difference Hessian to precondition DFT's relaxation, 4 runs (3 atoms): 8 to 9 s each on 4 vCPUs (AMD EPYC), summing to 33 s.", "VASP, AM05 relaxation, 3 runs (3 atoms): from 3.1 min (75 k-points, 10 steps) to 3.8 min (50 k-points, 3 steps) on 16 vCPUs, summing to 11 min.", "VASP, AM05 relaxation, with its SCF unconverged, 2 runs (3 atoms, 243 k-points): 6.8 to 12 min each on 16 vCPUs.", "VASP, check of an input that wasn't run, unfinished: 1 s on 16 vCPUs (Intel Xeon).", "Together these used 7.8 vCPU-hours."]}}